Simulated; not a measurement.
{"formula": "ZnNiF4", "space_group": "P-1", "property": "altermagnetism and spin splitting", "method": {"name": "r²SCAN+U (U = 2.4 eV on Ni)", "program": "dft", "known_error": "Its classing of a given order agreed with a second analysis for all 137 antiferromagnets in our tests, so it is as sure as the calculated order and structure."}, "notes": ["The remaining notes are on the crystal's structure and ground state.", "In our tests on five chlorides and bromides, the gap in r²SCAN with a U was up to 1.5 eV too narrow. We have tested no fluoride, whose gap may be several eV too narrow.", "r²SCAN+U can choose the wrong magnetic order, or give one to a crystal that really has none."], "values": {"is_altermagnet": false, "largest_spin_moment_within_a_sphere_μB": 1.73}, "structure": {"cell": {"a": 4.914, "b": 5.459, "c": 5.611, "alpha": 71.86, "beta": 71.67, "gamma": 90.05}, "sites": [["Zn", "2i", 0.2469, 0.682, 0.5204], ["Ni", "1a", 0, 0, 0], ["Ni", "1e", 0.5, 0.5, 0], ["F", "2i", 0.1754, 0.4412, 0.3162], ["F", "2i", 0.1882, 0.9725, 0.2565], ["F", "2i", 0.2881, 0.786, 0.8165], ["F", "2i", 0.331, 0.3274, 0.7678]], "relaxed_in": "r²SCAN+U (U = 2.4 eV on Ni)", "starting_structure": "a calculated one from the Alexandria database"}, "ground_state": {"method": "r²SCAN+U", "program": "dft", "energy_above_hull_meV_per_atom": 93, "magnetic_order": "antiferromagnetic"}, "notes_on_the_results": {"notes": ["In the calculated order, spins are opposed in all of the Ni1–Ni2 pairs at 3.67 Å and in none of the Ni1–Ni1 pairs at 4.91 Å. An element's sites are numbered as they come in the structure. The real crystal's pattern can be another.", "It isn't an altermagnet, since a translation takes one spin's atoms to the other's, which makes the two spins' bands the same at every k-point. None of the orders that were searched is one."]}}